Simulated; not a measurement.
{"formula": "Lu2Mo3O12", "space_group": "Pbcn", "property": "point defect", "of": {"defect": "interstitial Lu"}, "method": {"name": "DD-RSH-CAM supercell at one k-point, with the atoms held where r²SCAN left them after a search in PBEsol, and corrected for its size", "program": "VASP 6.6.1, with our DFT code for the band gap and the permittivities, and pydefect 0.10.1 for the correction"}, "notes": ["Charges from +3 to −1 were calculated, in a supercell of 68 atoms whose images lie 9.9 Å apart. There, at one mean-value k-point, away from Γ, VASP relaxed 14 defect structures with PBEsol, and then, with r²SCAN, the best at each charge that the defect held. A relaxation stops, often at its first step in the second functional, once it is predicted to gain under 4 meV more in the first or 8 meV in the second, and that gain is counted. One that runs out of steps may have up to 50 meV left. The size correction (after Kumagai and Oba) uses a static permittivity of 6.7 to 7.3 by axis.", "Each charge's spin was chosen at a k-point that splits degenerate levels, and in PBEsol unless another came close there, so a higher one may be the true one. Only its likeliest places were calculated, so a lower one may have been missed. Only the nearest neighbours are listed, so longer bonds may be left out.", "The remaining notes are on the crystal's structure and ground state.", "In a wide-gap oxide of Ti, V, Nb, Ta, Mo or W, the gap in r²SCAN is typically 0 to 15% below the measured edge of absorption, by our tests."], "caution": "Some of these results are doubtful; see the notes after them.", "values": {"host_band_gap_eV": 7.93, "stable_charges": [3, 2, 1, 0], "transition_levels": [{"charges": "+3/+2", "above_valence_band_eV": 4.42, "below_conduction_band_eV": 3.51}, {"charges": "+2/+1", "above_valence_band_eV": 5.49, "below_conduction_band_eV": 2.44}, {"charges": "+1/0", "above_valence_band_eV": 6.4, "below_conduction_band_eV": 1.53}]}, "structure": {"cell": {"a": 13.753, "b": 9.877, "c": 9.982}, "sites": [["Lu", "8d", 0.1183, 0.2492, 0.0338], ["Mo", "4c", 0, 0.974, 0.25], ["Mo", "8d", 0.1439, 0.3939, 0.383], ["O", "8d", 0.0312, 0.3221, 0.4268], ["O", "8d", 0.0602, 0.1286, 0.8682], ["O", "8d", 0.0858, 0.0778, 0.1684], ["O", "8d", 0.1399, 0.4298, 0.9102], ["O", "8d", 0.1668, 0.3616, 0.2122], ["O", "8d", 0.2364, 0.3216, 0.4826]], "relaxed_in": "r²SCAN", "starting_structure": "a calculated one from the Materials Project"}, "ground_state": {"method": "r²SCAN", "program": "our DFT code", "energy_above_hull_meV_per_atom": 0, "magnetic_order": "none"}, "notes_on_the_results": {"notes": ["VASP then ran DD-RSH-CAM on five of the defect's structures and on the perfect cell, with the atoms held. Those are the states that were stable in r²SCAN or might become so, and the hybrid hasn't tested any other charge. The valence-band top is the perfect cell's highest level, moved by r²SCAN's step from its k-point to the true top, and the gap of 7.9 eV is DD-RSH-CAM's by our DFT code. DD-RSH-CAM's share of exact exchange falls from 100% at short range to 34% at long range, which is the inverse of the crystal's electronic permittivity, and is half way between at 0.4 Å. Where a band edge is made of d levels whose shell isn't full, DD-RSH-CAM's gap can be far too wide: by 1 to 3 eV in the monoxides from MnO to NiO (Liu et al., 2020, J. Phys.: Condens. Matter 32, 015502). In our tests it is 0.7 eV too wide in TiO₂, whose shell is empty, and in LiCoO₂, whose cobalt has no moment, it is 6.5 eV where HSE06 gives 4.2.", "As the Fermi level rises through the gap, the defect's charge goes from +3 to +2, then +1, then 0. (+3/+2) lies 4.42 eV above the valence-band top and 3.51 eV below the conduction-band bottom. (+2/+1) lies 5.49 eV above the valence-band top and 2.44 eV below the conduction-band bottom. (+1/0) lies 6.40 eV above the valence-band top and 1.53 eV below the conduction-band bottom. No negative state was found to be stable in the gap.", "Counting from the valence-band top, the study from r²SCAN's energies, in HSE06's gap of 5.5 eV, has (+3/+2) at 3.34 eV; (+2/+1) at 4.21 eV; (+1/0) at 4.77 eV. That puts (+3/+2) 2.14 eV, (+2/+1) 1.27 eV and (+1/0) 0.72 eV below HSE06's conduction-band bottom.", "At a charge of +3, it has 6 O at 2.19 to 2.38 Å, and 2 O atoms have moved 0.7 to 0.8 Å towards it. At a charge of +2, with one unpaired electron and 85% of the atoms' spin on one Mo, it has 6 O at 2.15 to 2.37 Å, and 2 O atoms have moved 0.6 to 0.8 Å towards it. At a charge of +1, with two unpaired electrons and 85% of the atoms' spin on two Mo, it has 6 O at 2.22 to 2.33 Å, and one O atom has moved 1.1 Å towards it. At a charge of 0, with one unpaired electron and 85% of the atoms' spin on three Mo, it has 6 O at 2.24 to 2.34 Å, and one O atom has moved 1.1 Å towards it.", "At a charge of 0, DD-RSH-CAM leaves a force of 2.6 eV/Å, net of any in the perfect cell, on an atom, so that state might gain up to some tenths of an eV by relaxing.", "In r²SCAN another spin lay about as low at a charge of 0. The hybrid wasn't run with that spin, so such a charge may be more stable than it seems here."], "on_the_method": {"known_error": "This sort of defect wasn't checked systematically, but donors' levels deeper than 0.1 eV were 0.4 eV from measured ones on average, and anion vacancies' 0.2 eV."}}, "run_times": {"this_property": ["Our DFT code, r²SCAN DFPT permittivity and Born charges with their ground state (68 atoms, 8 k-points, further k-points of its own for the field's response): 6 s on one H100 GPU.", "Our DFT code, RPA@r²SCAN dielectric matrix at one q-point with its ground state (68 atoms, 1 k-point, 5,657 empty bands, 100 eV screening cutoff): 27 min on 16 vCPUs (Intel Xeon).", "Our DFT code, DD-RSH-CAM single point (68 atoms, 4 k-points): 7.9 min on 32 vCPUs (Intel Xeon).", "Our DFT code, DD-RSH-CAM's screened stand-in single point with band energies (68 atoms, 4 k-points, bands at 4 k-points): 18 min on 32 vCPUs (Intel Xeon).", "Our DFT code, r²SCAN single point (68 atoms, 8 k-points): 43 s on 4 vCPUs (Intel Xeon 6975P-C).", "Our DFT code, HSE06 single point with band energies (68 atoms, 4 k-points, bands at 4 k-points): 17 min on 32 vCPUs (AMD EPYC).", "Our DFT code, r²SCAN single point with band energies (68 atoms, 3×3×3 k-mesh, bands at 4 k-points): 2.1 min on 4 vCPUs (Intel Xeon Platinum 8259CL).", "Our DFT code, r²SCAN DFPT Γ-point phonons, permittivity and Born charges with their ground state (68 atoms, 8 k-points, further k-points of its own for the field's response): 8.0 min on 16 vCPUs (AMD EPYC).", "pydefect, finite-size charge corrections, 20 runs: 2 to 4 s each on 4 vCPUs, summing to 46 s.", "Its runs, timed or not, include those on the perfect crystal, and the semilocal search for the defect's structures."]}}